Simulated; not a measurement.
{"series": "Knocking atoms off a rearranged form of amorphous InGaZnO₄ with OH, then modified (OH replaced by Br: 8 in the cell, or 6.9 per nm²), along the normal", "what_changes": "the kicked atoms", "about": "These values are gathered from the members' own records, and the series may have further members that aren't given here. A pair of members is compared in the methods that have both. The methods disagree on it if two put it in opposite orders, each by more than any stated margin, and it's otherwise too close to tell if one is within that margin. Signs are counted likewise. A percentage is null where the mean size is within the margin. Agreement between methods doesn't show that they're right.", "quantities": [{"quantity": "the least kick that takes it off, in eV", "methods_and_checks": ["Molecular dynamics in r²SCAN in VASP, on few k-points, with each threshold found to within 3%. Where surfaces are compared, each has one site, chosen for its few bonds to the host, and beside a foreign atom if any is. It needn't be the easiest site. A group's atoms all get the same velocity, and the threshold for a recoil of just one of them could be quite different. A sample was searched again in other functionals. Three thresholds in r²SCAN were checked against electron-beam damage. A threshold's largest part is the energy to free an atom, which was checked by 24 elements' cohesive energies, without zero-point or spin–orbit terms. In r²SCAN those are a mean of 0.36 eV (6%) off, and the differences between elements 0.51 eV (25%), of which 94% have the right sign. The three thresholds meet the marks that were set beforehand, and those differences miss theirs, of 20%. Neither check has a surface of this sort, so it's unchecked."], "members": [{"member": "GaBr from atom 72, with 4 bonds to In and O", "note": "The search was stopped unfinished, for want of computing time. A kick of 19.07 eV took the Ga off, as GaBr. One of 15.26 eV didn't. A weaker kick tears the group apart, so this doesn't show how strongly its leading atom is held. Its own record lists doubts."}, {"member": "GaBr from atom 85, with 3 bonds to Br and O", "note": "A weaker kick tears the group apart, so this doesn't show how strongly its leading atom is held. It probably has to squeeze past another atom. Its own record lists doubts.", "r²SCAN": 17.6}, {"member": "InBr from atom 70, with 5 bonds to Br and O", "note": "InBr₂ leaves. Its own record lists doubts.", "r²SCAN": 8.66}, {"member": "ZnBr from atom 69, with 5 bonds to Br, In, O and Zn", "note": "ZnBr₂ leaves. Its own record lists doubts.", "r²SCAN": 4.53}]}, {"quantity": "the frozen removal energy, in eV", "methods_and_checks": ["In VASP, on few k-points. The energy to take the kicked atoms far away with every atom frozen, theirs and the slab's, as single points on the r²SCAN structure. The slab and the free atoms are each neutral, and each the lowest that a few starting spins led to. The other methods start from r²SCAN's electronic states, and only rVV10 has long-range dispersion. Nothing relaxes, so it's more than a desorption energy. It can't be measured."], "members": [{"member": "GaBr from atom 72, with 4 bonds to In and O", "note": "Its own record lists doubts.", "r²SCAN": 8.5, "r²SCAN+rVV10": 8.94, "PBEsol": 8.23, "RPBE": 6.47, "HSE06": 8.52}, {"member": "GaBr from atom 85, with 3 bonds to Br and O", "note": "Its own record lists doubts.", "r²SCAN": 7.21, "r²SCAN+rVV10": 7.62, "PBEsol": 6.95, "RPBE": 5.43, "HSE06": 7.23}, {"member": "InBr from atom 70, with 5 bonds to Br and O", "note": "Its own record lists doubts.", "r²SCAN": 6.59, "r²SCAN+rVV10": 7.03, "PBEsol": 6.29, "RPBE": 4.71, "HSE06": 6.7}, {"member": "ZnBr from atom 69, with 5 bonds to Br, In, O and Zn", "note": "Its own record lists doubts.", "r²SCAN": 6.37, "r²SCAN+rVV10": 6.77, "PBEsol": 6.11, "RPBE": 4.5, "HSE06": 6.25}], "agreement": {"margin": 0.1, "all methods": {"on_each_member's_sign": {"agree": 4, "disagree": 0}, "on_each_pair's_order": {"agree": 6, "disagree": 0}}, "r²SCAN+rVV10 against r²SCAN": {"on_each_member's_sign": {"agree": 4, "disagree": 0}, "on_each_pair's_order": {"agree": 6, "disagree": 0}, "mean_difference": 0.422, "mean_absolute_difference_as_percent_of_the_mean_size": 5.9, "mean_absolute_difference_in_changes_between_members_as_percent_of_their_mean_size": 2.1}, "PBEsol against r²SCAN": {"on_each_member's_sign": {"agree": 4, "disagree": 0}, "on_each_pair's_order": {"agree": 6, "disagree": 0}, "mean_difference": -0.272, "mean_absolute_difference_as_percent_of_the_mean_size": 3.8, "mean_absolute_difference_in_changes_between_members_as_percent_of_their_mean_size": 1.9}, "RPBE against r²SCAN": {"on_each_member's_sign": {"agree": 4, "disagree": 0}, "on_each_pair's_order": {"agree": 6, "disagree": 0}, "mean_difference": -1.89, "mean_absolute_difference_as_percent_of_the_mean_size": 26.4, "mean_absolute_difference_in_changes_between_members_as_percent_of_their_mean_size": 10.8}, "HSE06 against r²SCAN": {"on_each_member's_sign": {"agree": 4, "disagree": 0}, "on_each_pair's_order": {"agree": 6, "disagree": 0}, "mean_difference": 0.0075, "mean_absolute_difference_as_percent_of_the_mean_size": 0.9, "mean_absolute_difference_in_changes_between_members_as_percent_of_their_mean_size": 9.8}}}]}